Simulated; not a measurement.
{"formula": "FeBO3", "space_group": "R-3c", "property": "core-level binding energy in X-ray photoemission", "of": {"line": "O 1s"}, "method": {"name": "r²SCAN+U (U = 2.5 eV on Fe) without the valence electrons' spin–orbit coupling, with a core electron taken out of one atom in a supercell of 80 atoms, and the valence electrons relaxed (ΔSCF)", "program": "dft", "known_error": "We have set no line with a U against a measurement. Without one, r²SCAN's own energies in crystals with a gap were usually too high, by up to 1.3 eV for a 1s line and 3.8 for others."}, "notes": ["The spins were started in the crystal's antiferromagnetic order.", "Counted from the valence band's top, an energy tells as much of that top as of the atom's charge, and a spectrum that is counted from the Fermi level would lie higher.", "The energies are the calculation's own, with no measured line to set their scale. In the supercell, the DFT code's search for a lower state of the electrons was off. Satellites, vibrations and surfaces are left out.", "The remaining notes are on the crystal's structure and ground state.", "In our tests on oxides, the gap in r²SCAN with a U missed measured ones by 0.5 eV on average, and was about as often too wide as too narrow.", "r²SCAN+U can choose the wrong magnetic order, or give one to a crystal that really has none."], "values": {"binding_energy_from_the_valence_band_top_eV": 528.79, "counted_from": "the valence band's top"}, "structure": {"cell": {"a": 4.633, "c": 14.535}, "sites": [["Fe", "6b", 0, 0, 0], ["B", "6a", 0, 0, 0.25], ["O", "18e", 0.2972, 0, 0.25]], "relaxed_in": "r²SCAN+U (U = 2.5 eV on Fe)", "starting_structure": "a measured one from the Crystallography Open Database"}, "ground_state": {"method": "r²SCAN+U", "program": "dft", "energy_above_hull_meV_per_atom": 0, "magnetic_order": "antiferromagnetic"}, "notes_on_the_results": {"notes": ["The same calculation in plain r²SCAN gives 528.99 eV.", "The hole leaves the supercell charged. The DFT code adds 0.39 eV for its periodic images, with the electrons' permittivity of 5.6 to 6.0 that it gives in PBEsol+U."]}, "run_times": {"this_property": ["r²SCAN+U single point (10 atoms, 72 k-points, spin-polarised): 7 s on 4 vCPUs (AMD EPYC).", "PBEsol+U DFPT permittivity and Born charges with their ground state (10 atoms, 200 k-points, further k-points of its own for the field's response, spin-polarised): 19 s on 16 vCPUs (AMD EPYC).", "pydefect, image-charge correction: 2 s on 4 vCPUs (Intel Xeon).", "r²SCAN+U ΔSCF core-level binding energy from a ground state and a core-hole run (80 atoms, 9 k-points, spin-polarised): 2.6 min on 16 vCPUs (AMD EPYC).", "r²SCAN single point (10 atoms, 72 k-points, spin-polarised): 6 s on 4 vCPUs (AMD EPYC).", "r²SCAN ΔSCF core-level binding energy from a ground state and a core-hole run (80 atoms, 9 k-points, spin-polarised): 1.9 min on 16 vCPUs (AMD EPYC).", "Together these used 78 vCPU-minutes."]}}